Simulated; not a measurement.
{"material": "amorphous Be₀.₅Zr₀.₅O₁.₀₉N₀.₂₇ on monolayer WS₂", "family": "amorphous insulators on monolayer channels", "design": {"channel": "WS2", "host": "Zr", "guest": "Be", "share": 0.5, "nitrogen": 0.2}, "what": "one cell of amorphous Be₀.₅Zr₀.₅O₁.₀₉N₀.₂₇", "formula": "Be25Zr25N14O54", "method": "Quenched from the melt with the learned potential PET-MAD, which also gave the vibrations, and relaxed with its cell in r²SCAN (our DFT code). The gap with vibrations is from one snapshot, so its difference from the gap at rest is noisy. A gap is at Γ. It passes over one filled level for every 20 anions, and up to as many empty ones that are spread over fewer than ten atoms. The optical permittivity is from r²SCAN in VASP.", "check_against_measurements": {"summary": "This method failed its check, against 20 barriers for holes by photoemission on MoS₂ and WS₂ of one or more layers. A change of insulator was 1.31 eV off (root mean square), where 0.5 was allowed and predicting no change gives 1.28. The values were 1.0 eV off, and the worst, one each of TiO₂ and ZnO, 2.5 eV. Three changes of channel on silica were 0.95 eV off, against 0.57. Six conduction edges by internal photoemission were from 0.4 eV too low to 1.4 eV too high. These figures are from before hydrogen was tethered to the anions in the melt. The channel's gap, which the barrier for electrons subtracts, is unchecked, as are the density, the permittivity and the bonds.", "properties": {}}, "caveats": ["By our own rule, a cell is partly crystallised if its cations' strongest Bragg peak is over half a perfect crystal's. Glassy ones have 0.15 to 0.4 of it, and some lie between.", "The hybrid's gaps of these glasses can miss those of real films by about 2 eV either way. Silica's is 9.9 eV against a measured 8.9 (Afanas'ev and Stesmans, 2000)."], "quench_ps": 14.4, "partly_crystallised": false, "density_g_cm3": 4.604, "optical_permittivity_zz": 4.56, "gap_ev": {"r2scan": 3.418, "hse06": 4.278, "dielectric_dependent_pbe0": 4.78, "dielectric_dependent_pbe0_with_vibrations": 4.428}, "cations": {"Be": {"anions_around": 3.68, "median_bond_angstrom": 1.638}, "Zr": {"anions_around": 6.32, "median_bond_angstrom": 2.165}}, "largest_force_left_ev_angstrom": 0.044, "structure_from_learned_potential": {"lattice_angstrom": [[10.893, 0.0, 0.0], [0.0, 10.893, 0.0], [0.0, 0.0, 10.893]], "sites_fractional": [["O", 0.4108, 0.7753, 0.0608], ["Be", 0.6389, 0.0427, 0.3084], ["O", 0.912, 0.3007, 0.745], ["O", 0.2078, 0.6177, 0.1416], ["Be", 0.4675, 0.4013, 0.0825], ["O", 0.9884, 0.8716, 0.0033], ["Be", 0.506, 0.5422, 0.826], ["Zr", 0.251, 0.2503, 0.4801], ["O", 0.8552, 0.6847, 0.0904], ["Be", 0.0827, 0.8671, 0.8973], ["O", 0.498, 0.4802, 0.9629], ["O", 0.3791, 0.6399, 0.3189], ["N", 0.4473, 0.2524, 0.5002], ["Zr", 0.174, 0.9889, 0.6868], ["O", 0.1989, 0.9302, 0.1318], ["O", 0.7698, 0.1171, 0.7604], ["O", 0.4016, 0.9857, 0.5005], ["O", 0.5457, 0.2731, 0.0945], ["Zr", 0.6522, 0.6918, 0.6321], ["Be", 0.8993, 0.7944, 0.7533], ["O", 0.8983, 0.634, 0.3145], ["O", 0.6934, 0.3298, 0.8922], ["O", 0.2991, 0.8647, 0.7632], ["O", 0.6506, 0.569, 0.7747], ["O", 0.7348, 0.4923, 0.1064], ["Be", 0.2518, 0.5115, 0.5553], ["Zr", 0.9127, 0.4977, 0.1845], ["Zr", 0.3325, 0.6075, 0.994], ["Be", 0.4084, 0.6768, 0.5825], ["Be", 0.4904, 0.9258, 0.5925], ["O", 0.5743, 0.0416, 0.029], ["Zr", 0.3079, 0.0528, 0.235], ["N", 0.1901, 0.7617, 0.9508], ["Be", 0.3187, 0.7694, 0.3071], ["Zr", 0.2752, 0.4795, 0.2559], ["O", 0.2044, 0.5197, 0.8861], ["N", 0.8886, 0.4742, 0.5156], ["Be", 0.8472, 0.5908, 0.4397], ["O", 0.9529, 0.4702, 0.9955], ["Zr", 0.0579, 0.2337, 0.2638], ["N", 0.0901, 0.4167, 0.2035], ["N", 0.475, 0.2006, 0.8677], ["O", 0.6492, 0.6837, 0.995], ["Zr", 0.5571, 0.5819, 0.3532], ["O", 0.1698, 0.2594, 0.8772], ["Zr", 0.5979, 0.0608, 0.8282], ["O", 0.6962, 0.9534, 0.2043], ["Be", 0.4772, 0.9569, 0.3831], ["N", 0.6324, 0.4084, 0.4011], ["Be", 0.6825, 0.273, 0.0297], ["Zr", 0.0121, 0.4163, 0.6419], ["O", 0.2459, 0.4413, 0.4325], ["O", 0.3101, 0.4149, 0.0724], ["O", 0.4722, 0.4508, 0.2281], ["N", 0.0907, 0.1803, 0.091], ["Zr", 0.3179, 0.2768, 0.772], ["Be", 0.9191, 0.1455, 0.778], ["O", 0.6407, 0.7117, 0.2269], ["O", 0.134, 0.8792, 0.5447], ["O", 0.9203, 0.1039, 0.2575], ["O", 0.3984, 0.8846, 0.2866], ["O", 0.0503, 0.272, 0.5039], ["Be", 0.5431, 0.3415, 0.8696], ["Zr", 0.9429, 0.0449, 0.0749], ["O", 0.1597, 0.008, 0.8851], ["N", 0.1698, 0.7843, 0.3361], ["O", 0.8782, 0.9039, 0.4528], ["Zr", 0.5183, 0.2745, 0.3113], ["Zr", 0.7793, 0.5569, 0.9233], ["O", 0.2207, 0.3968, 0.6452], ["Be", 0.4356, 0.1097, 0.5743], ["Be", 0.7118, 0.6389, 0.1225], ["Be", 0.1059, 0.1407, 0.9355], ["N", 0.5095, 0.5752, 0.5367], ["N", 0.2577, 0.6579, 0.583], ["O", 0.0291, 0.5786, 0.7184], ["Zr", 0.5439, 0.3922, 0.5811], ["O", 0.9543, 0.8721, 0.2286], ["O", 0.8549, 0.7136, 0.8616], ["Be", 0.8585, 0.7989, 0.9869], ["Zr", 0.7903, 0.8167, 0.3153], ["O", 0.0408, 0.8292, 0.7633], ["Be", 0.476, 0.1542, 0.021], ["Zr", 0.1757, 0.6752, 0.7651], ["O", 0.961, 0.1202, 0.9101], ["N", 0.5673, 0.0411, 0.6457], ["O", 0.4063, 0.6546, 0.8217], ["Zr", 0.0556, 0.9357, 0.3821], ["O", 0.4925, 0.0821, 0.2945], ["N", 0.1631, 0.0957, 0.3665], ["O", 0.0091, 0.0836, 0.6733], ["O", 0.7012, 0.3196, 0.6336], ["O", 0.8706, 0.3291, 0.2708], ["O", 0.4672, 0.4102, 0.7555], ["O", 0.7266, 0.6767, 0.4546], ["Be", 0.7647, 0.2769, 0.7589], ["Be", 0.7051, 0.0344, 0.0798], ["Be", 0.8052, 0.1964, 0.2332], ["Zr", 0.1028, 0.7745, 0.1415], ["N", 0.2855, 0.1418, 0.6482], ["O", 0.7651, 0.923, 0.9924], ["O", 0.5008, 0.8909, 0.8762], ["O", 0.6916, 0.1797, 0.3214], ["N", 0.4984, 0.7883, 0.6369], ["O", 0.3532, 0.0844, 0.058], ["O", 0.7726, 0.168, 0.0872], ["Be", 0.1911, 0.7577, 0.4877], ["Be", 0.9777, 0.1641, 0.5626], ["O", 0.639, 0.9402, 0.4214], ["O", 0.8463, 0.1484, 0.5144], ["Be", 0.4347, 0.7967, 0.7742], ["Zr", 0.5835, 0.8403, 0.0608], ["Zr", 0.7926, 0.3247, 0.4567], ["Zr", 0.7472, 0.0027, 0.5775], ["Zr", 0.1252, 0.388, 0.0119], ["Zr", 0.3119, 0.9142, 0.9589], ["O", 0.7835, 0.8385, 0.6724], ["O", 0.3146, 0.2617, 0.2857]]}, "structure_after_r2scan": {"lattice_angstrom": [[10.885, 0.104, -0.096], [0.104, 10.515, 0.033], [-0.096, 0.033, 11.24]], "sites_fractional": [["O", 0.4188, 0.7786, 0.0602], ["Be", 0.6367, 0.0389, 0.3098], ["O", 0.9053, 0.311, 0.751], ["O", 0.2297, 0.6277, 0.146], ["Be", 0.4634, 0.3997, 0.081], ["O", 0.9941, 0.8635, 0.0044], ["Be", 0.5057, 0.5434, 0.8225], ["Zr", 0.2464, 0.25, 0.4786], ["O", 0.8494, 0.6663, 0.0857], ["Be", 0.0871, 0.8652, 0.8993], ["O", 0.4931, 0.4731, 0.9566], ["O", 0.3751, 0.6363, 0.3335], ["N", 0.4435, 0.2534, 0.4916], ["Zr", 0.1722, 0.9916, 0.6897], ["O", 0.205, 0.9306, 0.1293], ["O", 0.7692, 0.1171, 0.7636], ["O", 0.4021, 0.9862, 0.5017], ["O", 0.5466, 0.2743, 0.0955], ["Zr", 0.6551, 0.6847, 0.6282], ["Be", 0.9082, 0.7814, 0.7529], ["O", 0.8883, 0.6253, 0.3122], ["O", 0.6911, 0.3336, 0.8901], ["O", 0.3029, 0.8701, 0.7638], ["O", 0.6507, 0.5689, 0.7726], ["O", 0.7323, 0.4599, 0.093], ["Be", 0.2432, 0.5192, 0.5478], ["Zr", 0.9106, 0.4949, 0.1783], ["Zr", 0.3348, 0.6083, 0.9932], ["Be", 0.4095, 0.6804, 0.5838], ["Be", 0.4885, 0.9273, 0.5961], ["O", 0.5821, 0.0435, 0.0211], ["Zr", 0.3105, 0.0537, 0.2322], ["N", 0.1995, 0.7596, 0.948], ["Be", 0.313, 0.7685, 0.3173], ["Zr", 0.2781, 0.4786, 0.258], ["O", 0.2087, 0.5136, 0.8842], ["N", 0.8817, 0.4776, 0.522], ["Be", 0.8413, 0.5904, 0.4365], ["O", 0.953, 0.4621, 0.9901], ["Zr", 0.062, 0.2382, 0.2558], ["N", 0.0904, 0.4275, 0.1962], ["N", 0.468, 0.2026, 0.8698], ["O", 0.648, 0.6701, 0.9896], ["Zr", 0.5562, 0.5871, 0.3545], ["O", 0.1645, 0.2579, 0.8737], ["Zr", 0.5962, 0.0661, 0.8259], ["O", 0.6896, 0.9519, 0.2049], ["Be", 0.4763, 0.9563, 0.3884], ["N", 0.6311, 0.4081, 0.4026], ["Be", 0.6892, 0.3063, 0.0429], ["Zr", 0.0087, 0.4201, 0.6459], ["O", 0.2273, 0.4445, 0.4295], ["O", 0.3108, 0.4142, 0.0742], ["O", 0.4756, 0.4576, 0.2235], ["N", 0.0906, 0.1828, 0.0881], ["Zr", 0.3111, 0.2864, 0.7725], ["Be", 0.9154, 0.1469, 0.7857], ["O", 0.6421, 0.6985, 0.2157], ["O", 0.1248, 0.8952, 0.542], ["O", 0.93, 0.0977, 0.2581], ["O", 0.3949, 0.8824, 0.2949], ["O", 0.0495, 0.2675, 0.5194], ["Be", 0.5396, 0.3443, 0.872], ["Zr", 0.9392, 0.0426, 0.0739], ["O", 0.1594, 0.0077, 0.8874], ["N", 0.1641, 0.7879, 0.3395], ["O", 0.8738, 0.8991, 0.4434], ["Zr", 0.5198, 0.2772, 0.3092], ["Zr", 0.7828, 0.5459, 0.9167], ["O", 0.2188, 0.4093, 0.6434], ["Be", 0.4353, 0.1135, 0.5731], ["Be", 0.702, 0.6175, 0.1126], ["Be", 0.1014, 0.1395, 0.9353], ["N", 0.511, 0.5773, 0.5353], ["N", 0.2579, 0.6676, 0.5825], ["O", 0.0278, 0.5893, 0.7152], ["Zr", 0.5406, 0.3896, 0.5797], ["O", 0.9524, 0.8634, 0.2238], ["O", 0.8576, 0.7113, 0.8639], ["Be", 0.8638, 0.792, 0.9882], ["Zr", 0.7888, 0.8104, 0.3098], ["O", 0.0459, 0.8297, 0.7671], ["Be", 0.481, 0.1568, 0.0207], ["Zr", 0.1837, 0.6741, 0.7643], ["O", 0.9565, 0.1195, 0.9148], ["N", 0.568, 0.0446, 0.6457], ["O", 0.4052, 0.6557, 0.8217], ["Zr", 0.0466, 0.9432, 0.3765], ["O", 0.492, 0.0821, 0.295], ["N", 0.167, 0.102, 0.3606], ["O", 0.0069, 0.0881, 0.6881], ["O", 0.7007, 0.316, 0.6298], ["O", 0.8749, 0.3288, 0.2777], ["O", 0.4679, 0.4114, 0.7498], ["O", 0.7203, 0.6784, 0.4479], ["Be", 0.7606, 0.28, 0.7583], ["Be", 0.7046, 0.0407, 0.0867], ["Be", 0.8097, 0.1936, 0.2383], ["Zr", 0.1107, 0.7767, 0.1429], ["N", 0.2865, 0.1473, 0.6486], ["O", 0.7748, 0.92, 0.0066], ["O", 0.5054, 0.8908, 0.8751], ["O", 0.696, 0.1764, 0.3223], ["N", 0.5031, 0.7877, 0.6445], ["O", 0.3607, 0.0847, 0.0616], ["O", 0.7766, 0.1731, 0.0966], ["Be", 0.1872, 0.7698, 0.4902], ["Be", 0.975, 0.1619, 0.5755], ["O", 0.6338, 0.9378, 0.4218], ["O", 0.8482, 0.141, 0.519], ["Be", 0.4385, 0.7982, 0.7754], ["Zr", 0.5912, 0.837, 0.055], ["Zr", 0.7933, 0.3225, 0.4589], ["Zr", 0.7443, 0.9958, 0.5767], ["Zr", 0.1271, 0.3856, 0.0104], ["Zr", 0.3174, 0.9187, 0.9572], ["O", 0.7928, 0.8296, 0.6665], ["O", 0.3142, 0.2703, 0.2828]]}, "run_times": ["r²SCAN and HSE06 on the channel in our DFT code, 2 runs (3 to 12 atoms): 22 to 28 s each on 16 vCPUs (AMD EPYC, Intel Xeon).", "melt, quench and vibrations of the glass with PET-MAD, 6 runs (118 atoms): 1,727 to 2,788 s each on 4 vCPUs (AMD EPYC).", "r²SCAN relaxation of the glass in our DFT code, 6 runs (118 atoms): 115 to 285 s each on 16 vCPUs (AMD EPYC, Intel Xeon).", "levels of the glass in our DFT code, once with HSE06 and twice with dielectric-dependent PBE0, 6 runs (118 atoms): 166 to 316 s each on 16 vCPUs (AMD EPYC, Intel Xeon).", "melt and quench of the film with PET-MAD, 16 runs (144 atoms): 1,504 to 3,617 s each on 4 vCPUs (AMD EPYC, Intel Xeon).", "relaxation of the sheet on the film with PET-MAD and D3, 16 runs (180 atoms): 311 to 709 s each on 4 vCPUs (AMD EPYC, Intel Xeon).", "r²SCAN+rVV10 relaxation of the stack in our DFT code, 16 runs (180 atoms): 58 to 144 s each on 16 vCPUs (AMD EPYC, Intel Xeon)."]}